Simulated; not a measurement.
{"material": "PtTeS on PtSeTe", "family": "stacked monolayers of transition-metal dichalcogenides", "design": {"first": "PtSeTe", "second": "PtTeS"}, "what": "The band offsets of one monolayer on another. The barrier for an electron is the second sheet's conduction edge less the first's, and for a hole the first's valence edge less the second's. Where a sheet's two faces are of different elements, the one named last faces the other sheet. A polar sheet's free structure may be given either way up. No sheet's stability was tested. Structures are Cartesian, in Å.", "method": "Each free sheet is relaxed in r²SCAN+rVV10 within its structure type, after a rough relaxation in PBEsol. Its band edges against the vacuum are HSE06's, with r²SCAN's shift by spin–orbit coupling. A slightly strained common cell, relaxed in r²SCAN+rVV10, adds the dipole that joining makes. It stands for a twisted or incommensurate stack, on which the spacing and binding depend. The sheets' mixing of states and screening of each other are left out, as are excitons, and an alloy is one ordered cell. All is in VASP, without spin polarisation.", "check_against_measurements": {"summary": "Five measured barriers for electrons, all between dichalcogenides of Mo, W or Pt, were missed by 0.07 eV on average, and the difference between two that share a sheet by 0.13 eV, against 0.29 for predicting no change. Three are differences of excitons' energies that neglect their binding, so are probably too small (Baranowski 2017, Catanzaro 2023, Zhao 2024), one is converted from a valence offset (Li 2021, with Goryca 2019's gaps), and the only one from tunnelling spectra was missed by 0.26 eV (Zhang 2025). No polar sheet, no sheet of Zr, Hf or Pd, and no gap or binding energy was checked.", "properties": {"barrier for electrons": {"bar": "missed, with only five measured junctions and four independent changes, where it asks for six of each (their error in a change was 0.13 eV, against 0.29 for predicting none)", "least_change_taken_as_resolved": "0.3 eV"}}, "failed": {"barrier for holes": "an error in a change of 1.12 eV, against a bar of 0.35 and 1.07 for predicting no change, mostly through three doubtful measurements among nine"}}, "caution": "Some of these results are doubtful; see the notes after them.", "first": {"name": "PtSeTe", "formula": "PtTeSe", "structure_type": "octahedra, like CdI₂", "edges_against_the_facing_vacuum_eV": {"r2SCAN": {"valence": -4.976, "conduction": -3.849}, "HSE06": {"valence": -5.115, "conduction": -3.682}, "HSE06_with_spin_orbit_shift": {"valence": -4.844, "conduction": -3.713}}, "edges_in_this_cell's_zone": ["Γ", "0.82 Å⁻¹ from Γ"], "gap_eV": 1.131, "least_direct_gap_eV": 1.656, "vacuum_rise_from_far_to_facing_side_eV": -0.883, "before_relaxing": {"symbols": ["Se", "Pt", "Te"], "cell": [[3.6608, 0.0, 0.0], [-1.8304, 3.170346, 0.0], [0.0, 0.0, 17.188142]], "positions": [[-0.0, 2.113564, 7.0], [0.0, 0.0, 8.444454], [1.8304, 1.056782, 10.188142]]}, "relaxed": {"symbols": ["Se", "Pt", "Te"], "cell": [[3.832608, 0.0, 0.0], [-1.916304, 3.319136, 0.0], [0.0, 0.0, 16.727501]], "positions": [[-0.0, 2.212757, 7.0], [-0.0, 0.0, 8.309944], [1.916304, 1.106379, 9.727501]]}}, "second": {"name": "PtTeS", "formula": "PtTeS", "structure_type": "octahedra, like CdI₂", "edges_against_the_facing_vacuum_eV": {"r2SCAN": {"valence": -6.576, "conduction": -5.498}, "HSE06": {"valence": -6.78, "conduction": -5.339}, "HSE06_with_spin_orbit_shift": {"valence": -6.597, "conduction": -5.367}}, "edges_in_this_cell's_zone": ["Γ", "K"], "gap_eV": 1.23, "least_direct_gap_eV": 1.786, "vacuum_rise_from_far_to_facing_side_eV": 1.621, "before_relaxing": {"symbols": ["S", "Pt", "Te"], "cell": [[3.4463, 0.0, 0.0], [-1.72315, 2.984583, 0.0], [0.0, 0.0, 17.243592]], "positions": [[-0.0, 1.989722, 7.0], [0.0, 0.0, 8.359818], [1.72315, 0.994861, 10.243592]]}, "relaxed": {"symbols": ["S", "Pt", "Te"], "cell": [[3.755893, 0.0, 0.0], [-1.877947, 3.252699, 0.0], [0.0, 0.0, 16.6527]], "positions": [[-0.0, 2.168466, 7.0], [-0.0, 0.0, 8.208981], [1.877947, 1.084233, 9.6527]]}}, "alignment": "type III by the free sheets, with the conduction edge of PtTeS 0.52 eV below the valence edge of PtSeTe. The dipole would part those edges by 0.04 eV, but it includes electrons that cross between the sheets, which can't open a gap", "barriers_from_first_into_second_eV": {"electron": -1.087, "hole": 1.185}, "stack": {"principal_strains": [[-0.01, -0.01], [0.0103, 0.0103]], "spacing_A": 3.387, "rigid_binding_meV_per_A2": 16.35, "rise_of_second_sheet_by_the_dipole_eV": 0.568, "before_relaxing": {"symbols": ["Se", "Pt", "Te", "Se", "Pt", "Te", "Se", "Pt", "Te", "Se", "Pt", "Te", "Se", "Pt", "Te", "Se", "Pt", "Te", "Se", "Pt", "Te", "S", "Pt", "Te", "S", "Pt", "Te", "S", "Pt", "Te", "S", "Pt", "Te", "S", "Pt", "Te", "S", "Pt", "Te", "S", "Pt", "Te"], "cell": [[10.039156, 0.0, 0.0], [5.019578, 8.694165, 0.0], [0.0, 0.0, 22.872201]], "positions": [[10.039156, 5.79611, 7.0], [8.604991, 7.452141, 8.309944], [7.887909, 5.382102, 9.727501], [3.585413, 4.554087, 7.0], [12.190404, 6.210118, 8.309944], [11.473321, 4.140078, 9.727501], [7.170826, 3.312063, 7.0], [5.736661, 4.968094, 8.309944], [5.019578, 2.898055, 9.727501], [10.756238, 2.07004, 7.0], [9.322074, 3.726071, 8.309944], [8.604991, 1.656031, 9.727501], [4.302495, 0.828016, 7.0], [2.86833, 2.484047, 8.309944], [2.151248, 0.414008, 9.727501], [12.907486, 8.280157, 7.0], [6.453743, 1.242024, 8.309944], [10.756239, 7.866149, 9.727501], [6.453743, 7.038134, 7.0], [0.0, 0.0, 8.309944], [4.302496, 6.624125, 9.727501], [10.349156, 5.96611, 13.219501], [11.783321, 7.622141, 14.428482], [9.632073, 8.03615, 15.872201], [9.632073, 2.240039, 13.219501], [11.066239, 3.896071, 14.428482], [8.91499, 4.310079, 15.872201], [6.763743, 4.724087, 13.219501], [8.197908, 6.380118, 14.428482], [6.04666, 6.794126, 15.872201], [6.04666, 0.998016, 13.219501], [7.480826, 2.654047, 14.428482], [5.329578, 3.068055, 15.872201], [3.17833, 3.482063, 13.219501], [4.612495, 5.138094, 14.428482], [12.500403, 5.552103, 15.872201], [7.480826, 8.450157, 13.219501], [3.895413, 1.412024, 14.428482], [1.744165, 1.826032, 15.872201], [13.934569, 7.208134, 13.219501], [0.31, 0.17, 14.428482], [8.197908, 0.584008, 15.872201]]}, "relaxed": {"symbols": ["Se", "Pt", "Te", "Se", "Pt", "Te", "Se", "Pt", "Te", "Se", "Pt", "Te", "Se", "Pt", "Te", "Se", "Pt", "Te", "Se", "Pt", "Te", "S", "Pt", "Te", "S", "Pt", "Te", "S", "Pt", "Te", "S", "Pt", "Te", "S", "Pt", "Te", "S", "Pt", "Te", "S", "Pt", "Te"], "cell": [[10.039156, 0.0, 0.0], [5.019578, 8.694165, 0.0], [0.0, 0.0, 22.779408]], "positions": [[10.037123, 5.794936, 7.008661], [8.605991, 7.454579, 8.333808], [7.894227, 5.386071, 9.775009], [3.588149, 4.558974, 7.003082], [12.188574, 6.209056, 8.336151], [11.471894, 4.13838, 9.783419], [7.174551, 3.307173, 7.000508], [5.74212, 4.963717, 8.329608], [5.023726, 2.896725, 9.782475], [10.757701, 2.070973, 7.004647], [9.32229, 3.724642, 8.336342], [8.590652, 1.649925, 9.771828], [4.29866, 0.83052, 7.0], [2.8698, 2.490065, 8.331015], [2.147704, 0.427189, 9.760486], [12.90351, 8.278509, 7.002724], [6.44953, 1.240814, 8.329027], [10.75604, 7.870058, 9.781204], [6.454336, 7.037419, 7.003231], [-0.002659, 1.4e-05, 8.330675], [4.310788, 6.612461, 9.760293], [10.348053, 5.962882, 13.151367], [11.780116, 7.624323, 14.35335], [9.627233, 8.035964, 15.774965], [9.645778, 2.249206, 13.162204], [11.069181, 3.896796, 14.353527], [8.91806, 4.304864, 15.778976], [6.753885, 4.719127, 13.159559], [8.198207, 6.376184, 14.354626], [6.046714, 6.792289, 15.772408], [6.04876, 0.999708, 13.151964], [7.480619, 2.653942, 14.348888], [5.33073, 3.06868, 15.768793], [3.176901, 3.483004, 13.153119], [4.610206, 5.137149, 14.351551], [12.498773, 5.555847, 15.779408], [7.488543, 8.435168, 13.17352], [3.897621, 1.412807, 14.349192], [1.747836, 1.828897, 15.77453], [13.924807, 7.219302, 13.174962], [0.311414, 0.170889, 14.354288], [8.19653, 0.584075, 15.771678]]}}, "notes_on_the_results": {"warnings": ["Whatever its alignment is said to be, the junction has next to no gap, by HSE06's or r²SCAN's edges or at the k-points of the strained stack. Electrons can then cross between the sheets, which the stack's coarse k-mesh counts badly, so the dipole, the barriers and the type of alignment are unreliable."]}, "run_times": ["r²SCAN+rVV10 relaxation of a free sheet in VASP, on 8×8 k-points, 2 runs (3 atoms): 278 to 341 s each on 16 vCPUs (AMD EPYC, Intel Xeon).", "r²SCAN and HSE06 bands of a free sheet in VASP, on 12×12 k-points, 2 runs (3 atoms): 87 to 122 s each on 16 vCPUs (AMD EPYC, Intel Xeon).", "r²SCAN bands of a free sheet with spin–orbit coupling in VASP, on 24×24 k-points, 2 runs (3 atoms): 206 to 518 s each on 16 vCPUs (AMD EPYC, Intel Xeon).", "r²SCAN+rVV10 search for the stack's spacing in VASP, on 2×2 k-points (42 atoms): 1,827 s on 16 vCPUs (AMD EPYC).", "r²SCAN+rVV10 relaxation of the stack in VASP, on 2×2 k-points (42 atoms): 1,098 s on 16 vCPUs (AMD EPYC).", "r²SCAN+rVV10 energy and dipole of the stack in VASP, on 2×2 k-points (42 atoms): 496 s on 16 vCPUs (AMD EPYC).", "r²SCAN+rVV10 energy and dipole of the stack's lower sheet in VASP, on 2×2 k-points (21 atoms): 239 s on 16 vCPUs (AMD EPYC).", "r²SCAN+rVV10 energy and dipole of the stack's upper sheet in VASP, on 2×2 k-points (21 atoms): 224 s on 16 vCPUs (AMD EPYC)."]}